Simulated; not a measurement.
{"formula": "SrPdSnSi2", "space_group": "I4mm", "property": "plasma frequency and Fermi velocity", "method": {"name": "r²SCAN", "program": "The DFT code and BoltzTraP2 26.3.1", "known_error": "In our tests on 28 metals, its plasma frequencies missed the measured ones by 13% in the median and were mostly too high, most of all in the magnets Fe and FeSn, at 1.7 and 2.6 times the measured."}, "notes": ["BoltzTraP2 interpolated the bands from 444 irreducible k-points. The sums over the Fermi surface are at 300 K, without spin–orbit coupling. The plasma frequency is Drude's, unscreened. All electrons are taken to have one mean free path λ, which isn't calculated. Correlations that make electrons heavier are left out."], "structure": {"cell": {"a": 4.513, "c": 10.477}, "sites": [["Sr", "2a", 0, 0, 0], ["Pd", "2a", 0, 0, 0.3454], ["Sn", "2a", 0, 0, 0.6026], ["Si", "4b", 0, 0.5, 0.2547]], "relaxed_in": "r²SCAN", "starting_structure": "a calculated one from the Open Quantum Materials Database"}, "values": {"plasma_frequency_eV": 5.25, "rms_fermi_velocity_1e5_m_per_s": 8.27, "resistivity_times_mean_free_path_1e-16_ohm_m2": 15.6, "lowest_plasma_frequency_eV": 4.06, "highest_plasma_frequency_eV": 5.75, "resistivity_times_mean_free_path_along_best_axis_1e-16_ohm_m2": 13.4, "resistivity_times_mean_free_path_along_worst_axis_1e-16_ohm_m2": 23.5}, "ground_state": {"method": "r²SCAN", "program": "dft", "energy_above_hull_meV_per_atom": 91, "magnetic_order": "none"}, "notes_on_the_results": {"notes": ["The plasma frequency is 5.75 eV in the ab plane and 4.06 along c, with a root mean square of 5.25. On their own k-mesh, these sums have 0.33 states per eV and atom at the Fermi level.", "The resistivity times λ is 13.4 × 10⁻¹⁶ Ω m² in the ab plane and 23.5 along c, with a harmonic mean of 15.6."]}, "run_times": {"this_property": ["r²SCAN single point with band energies, 4 runs (5 atoms, 400 k-points): from 9 s (bands at 84 k-points) to 30 s (bands at 320 k-points) on 4 vCPUs (AMD EPYC), summing to 83 s.", "r²SCAN single point with band energies (5 atoms, 400 k-points, bands at 444 k-points): 10 s on 16 vCPUs (AMD EPYC).", "BoltzTraP2, band interpolation and Boltzmann transport, 3 runs (5 atoms, 3 bands): from 7 s (444 irreducible k-points) to 9 s (180 irreducible k-points) on 4 vCPUs (AMD EPYC), summing to 24 s.", "Together these used 9.8 vCPU-minutes."]}}